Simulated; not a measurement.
{"title": "The residual resistivity of Ru (hcp) with Zr on sites of Ru, 12.0 for each 100 of all its sites", "composition, at.%": {"Ru": 88.0, "Zr": 12.0}, "the perfect crystal": "Ru (hcp), P6_3/mmc (194)", "series": ["The residual resistivity of Ru (hcp) with Zr on sites of Ru", "The residual resistivity of Ru (hcp) with defects, about 12 for each 100 of all the crystal's sites", "The residual resistivity of metals with Zr on sites of the host, about 12 for each 100 of all the crystal's sites"], "method": "The Kubo–Greenwood formula, summed by our own script on the levels and velocities of plane-wave PAW DFT in VASP 6.6.1, in r²SCAN, PBEsol and LDA, all on structures that PBEsol relaxed at 400 eV on 2×2×2 k-points. Each method has one self-consistent run on each cell, on 8 other inequivalent k-points, at 400 eV, with a Gaussian smearing of 0.1 eV and the PBE PAW datasets Zr_sv and Ru. The runs have no spin, and no moments were tried. A periodic cell conducts perfectly by itself, so each one's conductivity, as a mean over directions, was summed with an added scattering rate η of 0.1 to 0.5 eV (a Lorentzian's half width), and fitted to 1/(ρ + aη) + cη. The result is the cells' mean ρ, and the extrapolation is our own. The atoms are at rest, so it leaves out phonons, as well as grain boundaries, surfaces, spin–orbit coupling and localisation beyond the cell.", "structures found by": "Three supercells of different shapes each had 192 Ru sites. In each, 23 random Ru atoms were replaced by Zr. Each cell was shaken and relaxed on the learned potential PET-MAD, and PBEsol then relaxed its atoms and its cell. The disorder is frozen in, and wasn't annealed. We didn't calculate whether the crystal would hold so much, or would hold it in this form, so a real film may instead have other defects, clusters or a second phase.", "our tests": "We compared about 680 of our results with about 3 defects for each 100 sites, in PBEsol, with the dilute limit by another method and program, which they needn't match exactly. In hosts with ample carriers, about 530 defects with no spin gave a median of 0.99 times that limit, with four fifths between 0.78 and 1.22 times, and all between 0.3 and 2.5. Another 70 weak scatterers, whose limit is under 5 µΩ·cm, gave 0.8 to 2.3 times, and 34 that were run with spin 0.2 to 1.9. In semimetals and other hosts with few carriers, 46 gave 0.1 to 3.3 times. That leaves out the cases that we call unresolved and ten whose guests lay in another place, and no larger amount was compared. The functionals share these errors, so their spread is no bound on them.", "lab check": "This method narrowly passed its lab check on crystals. r²SCAN (or PBEsol, for three with moments) was off by a factor of 1.32 on average, where our limit for passing is 1.35, against the measured residual resistivities of 21 crystals with 2 to 26% of vacancies or solutes. It gave 0.6 to 1.3 times the measured value, but 3.5 times for one nitride whose perfect crystal is unstable. It put in the right order all ten pairs that differ only in amount, and whose measured values differ by over 20%. None had interstitials or exchanged atoms, and none was of NiAl, TiN, Ru, Mo, Rh or Ir.", "results": {"r²SCAN": {"the residual resistivity, in µΩ·cm": 53.5, "the same from each cell alone, µΩ·cm": [58.0, 50.3, 52.3], "the same from η of 0.2 to 0.6 eV, µΩ·cm": 54.7, "the same for the perfect crystal, which should give zero, µΩ·cm": 0.3, "states at the Fermi level, per eV and atom": 0.81, "the perfect crystal's states there": 0.83}, "PBEsol": {"the residual resistivity, in µΩ·cm": 52.5, "the same from each cell alone, µΩ·cm": [56.2, 49.6, 51.6], "the same from η of 0.2 to 0.6 eV, µΩ·cm": 53.6, "the same for the perfect crystal, which should give zero, µΩ·cm": 0.3, "states at the Fermi level, per eV and atom": 0.86, "the perfect crystal's states there": 0.85}, "LDA": {"the residual resistivity, in µΩ·cm": 51.9, "the same from each cell alone, µΩ·cm": [55.5, 49.2, 51.1], "the same from η of 0.2 to 0.6 eV, µΩ·cm": 53.0, "the same for the perfect crystal, which should give zero, µΩ·cm": 0.3, "states at the Fermi level, per eV and atom": 0.86, "the perfect crystal's states there": 0.86}}, "the methods' range, as % of their mean": 3, "the resistivity over the number of defects for each 100 of all the sites, µΩ·cm": {"r²SCAN": 4.5, "PBEsol": 4.4, "LDA": 4.3}, "each element's rough share of the states at the Fermi level within the atoms' spheres, in r²SCAN, %": {"Ru": 94, "Zr": 6}, "the relaxed cells, in PBEsol": {"density, g/cm³": 11.8, "the perfect crystal's density, g/cm³": 12.7, "swelling over the perfect crystal with as many sites, % by volume (unsure by 0.5 points or more)": 6.3, "the largest principal strain of any cell against the perfect crystal, at equal volumes, % (unsure by up to 2 points)": 0.6, "rms move of the atoms from their sites, Å": 0.1, "shortest and typical distance from an atom of the first element to the nearest of the second, Å": {"Zr–Zr": [2.77, 2.88], "Zr–Ru": [2.56, 2.64], "Ru–Ru": [2.53, 2.6]}}, "the first cell": {"vectors, Å": [[5.477, -9.483, -8.714], [10.945, 0.002, 8.706], [-5.455, -9.442, 8.682]], "atoms, Å": [["Zr", 0.06, -12.63, 1.2], ["Zr", 4.11, -15.01, 5.39], ["Zr", 5.67, -12.63, 5.46], ["Zr", 4.12, -10.31, 0.9], ["Zr", 4.1, -10.26, 5.54], ["Zr", 4.01, -8.72, 3.23], ["Zr", 2.77, -7.89, 9.77], ["Zr", 8.24, -17.34, 5.21], ["Zr", 6.7, -8.72, -0.96], ["Zr", 5.49, -6.26, 3.33], ["Zr", 5.49, -6.27, 7.61], ["Zr", 9.66, -14.89, 5.47], ["Zr", 8.17, -12.59, 1.02], ["Zr", 6.75, -8.72, -5.61], ["Zr", 10.92, -11.0, 3.36], ["Zr", 10.95, -10.98, 7.49], ["Zr", 8.17, -8.02, -3.28], ["Zr", 6.94, -3.76, 3.25], ["Zr", 11.09, -12.85, 1.07], ["Zr", 10.75, -11.09, -1.04], ["Zr", 6.8, -1.01, 5.26], ["Zr", 12.31, -8.59, -0.95], ["Zr", 1.37, -3.94, -1.11], ["Ru", 1.41, -15.07, 1.03], ["Ru", 2.75, -15.75, 3.12], ["Ru", 1.44, -13.47, 3.33], ["Ru", 0.02, -12.61, 5.4], ["Ru", 1.39, -13.37, 7.6], ["Ru", -1.36, -10.23, 5.43], ["Ru", -0.01, -11.03, 7.58], ["Ru", -2.7, -7.89, 5.42], ["Ru", -1.35, -8.68, 7.56], ["Ru", 2.79, -17.35, 0.95], ["Ru", 4.19, -18.17, 3.14], ["Ru", 5.49, -15.66, 7.68], ["Ru", 2.77, -12.7, 0.99], ["Ru", 4.06, -13.37, 3.12], ["Ru", 2.67, -12.62, 5.46], ["Ru", 4.11, -13.35, 7.69], ["Ru", 1.36, -10.15, 1.14], ["Ru", 2.65, -11.12, 3.24], ["Ru", 1.33, -10.23, 5.44], ["Ru", 2.72, -11.04, 7.66], ["Ru", 1.36, -10.33, 9.75], ["Ru", 2.88, -10.92, 11.86], ["Ru", 0.0, -7.89, 1.07], ["Ru", 1.28, -8.66, 3.27], ["Ru", 0.0, -7.88, 5.41], ["Ru", 1.35, -8.69, 7.55], ["Ru", -0.05, -7.88, 9.67], ["Ru", 1.29, -8.69, 11.81], ["Ru", -1.36, -5.53, 5.43], ["Ru", 0.0, -6.34, 7.58], ["Ru", 4.12, -15.02, 1.03], ["Ru", 5.54, -15.85, 3.15], ["Ru", 2.75, -12.63, -3.3], ["Ru", 4.09, -13.43, -1.13], ["Ru", 6.89, -14.99, 5.47], ["Ru", 8.22, -15.71, 7.75], ["Ru", 5.45, -12.7, 1.05], ["Ru", 6.9, -13.43, 3.23], ["Ru", 6.95, -13.42, 7.72], ["Ru", 5.53, -12.61, 9.79], ["Ru", 6.9, -13.37, 11.98], ["Ru", 4.14, -10.26, -3.29], ["Ru", 5.46, -11.17, -1.21], ["Ru", 5.53, -11.11, 3.2], ["Ru", 5.56, -11.0, 7.74], ["Ru", 4.15, -10.29, 9.74], ["Ru", 5.54, -11.01, 11.94], ["Ru", 2.7, -7.86, -3.3], ["Ru", 3.99, -8.64, -1.2], ["Ru", 2.68, -7.8, 1.04], ["Ru", 2.68, -7.83, 5.5], ["Ru", 4.06, -8.7, 7.63], ["Ru", 4.28, -8.71, 11.93], ["Ru", 9.66, -18.15, 7.59], ["Ru", 1.37, -5.53, 1.12], ["Ru", 2.62, -6.27, 3.25], ["Ru", 1.31, -5.54, 5.38], ["Ru", 2.64, -6.27, 7.56], ["Ru", 6.78, -15.01, 0.99], ["Ru", 8.17, -15.69, 3.16], ["Ru", -0.03, -3.13, 1.12], ["Ru", 1.34, -3.94, 3.19], ["Ru", 5.44, -12.67, -3.35], ["Ru", 6.78, -13.46, -1.23], ["Ru", 9.6, -15.02, 9.8], ["Ru", 0.01, -15.68, 3.24], ["Ru", 8.34, -12.48, 5.45], ["Ru", 9.59, -13.4, 7.7], ["Ru", 8.21, -12.58, 9.84], ["Ru", -1.38, -13.43, 3.3], ["Ru", 6.87, -10.22, 1.2], ["Ru", 8.15, -11.02, 3.35], ["Ru", 6.92, -10.17, 5.48], ["Ru", 8.17, -11.04, 7.67], ["Ru", 6.91, -10.23, 9.84], ["Ru", 8.26, -11.03, 11.95], ["Ru", 6.89, -10.26, 14.13], ["Ru", -2.69, -10.98, 7.54], ["Ru", 5.37, -7.83, -3.3], ["Ru", 5.48, -7.79, 1.11], ["Ru", 6.91, -8.69, 3.28], ["Ru", 5.52, -7.89, 5.5], ["Ru", 6.91, -8.71, 7.66], ["Ru", 5.62, -7.92, 9.83], ["Ru", 6.92, -8.67, 11.99], ["Ru", 5.61, -7.91, 14.14], ["Ru", -4.08, -8.67, 7.61], ["Ru", 4.09, -5.51, -3.24], ["Ru", 5.43, -6.24, -1.11], ["Ru", 4.04, -5.49, 1.0], ["Ru", 3.98, -5.53, 5.35], ["Ru", 4.13, -5.57, 9.82], ["Ru", 5.52, -6.34, 11.88], ["Ru", 10.99, -15.77, 7.63], ["Ru", -2.68, -12.56, 5.38], ["Ru", 4.14, -3.94, -1.14], ["Ru", 2.73, -3.14, 1.11], ["Ru", 3.99, -3.93, 3.21], ["Ru", 2.68, -3.18, 5.38], ["Ru", 3.99, -3.97, 7.47], ["Ru", 9.57, -13.47, 3.28], ["Ru", 1.37, -0.86, 0.98], ["Ru", 2.73, -1.63, 3.21], ["Ru", 6.81, -10.36, -3.38], ["Ru", 8.1, -11.08, -1.24], ["Ru", -0.02, -17.33, 1.0], ["Ru", 11.07, -12.68, 5.44], ["Ru", 1.45, -13.5, -1.15], ["Ru", 9.5, -10.07, 1.09], ["Ru", 9.52, -10.12, 5.45], ["Ru", 9.56, -10.18, 9.84], ["Ru", -0.02, -10.98, 3.32], ["Ru", 9.5, -8.58, -1.03], ["Ru", 8.21, -7.79, 1.2], ["Ru", 9.57, -8.57, 3.31], ["Ru", 8.19, -7.82, 5.46], ["Ru", 9.57, -8.58, 7.64], ["Ru", 8.25, -7.87, 9.79], ["Ru", -1.35, -8.66, 3.28], ["Ru", 1.3, -14.97, 5.45], ["Ru", 8.21, -6.23, -0.98], ["Ru", 6.83, -5.5, 1.01], ["Ru", 8.3, -6.28, 3.29], ["Ru", 6.97, -5.5, 5.48], ["Ru", 8.3, -6.3, 7.65], ["Ru", 6.98, -5.6, 9.87], ["Ru", 8.26, -6.32, 11.99], ["Ru", 12.41, -15.04, 5.43], ["Ru", 2.77, -15.79, -1.14], ["Ru", 5.42, -3.17, 0.98], ["Ru", 5.41, -3.31, 5.42], ["Ru", 6.97, -3.89, 7.53], ["Ru", 12.41, -13.49, 3.32], ["Ru", -1.4, -10.22, 9.7], ["Ru", 5.33, -1.58, 3.13], ["Ru", 9.48, -10.36, -3.37], ["Ru", 12.43, -10.17, 5.4], ["Ru", 2.77, -11.13, -1.19], ["Ru", 10.9, -7.86, 1.21], ["Ru", 12.33, -8.58, 3.27], ["Ru", 10.97, -7.88, 5.44], ["Ru", 1.38, -8.59, -1.08], ["Ru", 9.6, -5.48, 1.13], ["Ru", 10.95, -6.28, 3.27], ["Ru", 9.63, -5.49, 5.44], ["Ru", 10.92, -6.34, 7.61], ["Ru", 9.62, -5.5, 9.79], ["Ru", -0.02, -6.33, 3.25], ["Ru", 2.79, -12.58, 9.74], ["Ru", 9.67, -3.94, 3.25], ["Ru", 8.36, -3.19, 5.5], ["Ru", 9.57, -3.94, 7.67], ["Ru", 8.29, -3.12, 9.82], ["Ru", -1.38, -3.96, 3.28], ["Ru", 8.29, -1.58, 7.67], ["Ru", 12.38, -10.23, 1.18], ["Ru", 13.77, -11.08, 3.25], ["Ru", 5.5, -17.42, 5.38], ["Ru", 13.73, -7.86, 1.17], ["Ru", 4.02, -8.71, -5.42], ["Ru", 6.87, -14.96, 9.85], ["Ru", 13.72, -6.31, 3.28], ["Ru", 12.34, -5.54, 5.37], ["Ru", 2.75, -6.33, -1.13], ["Ru", 10.96, -3.13, 5.35], ["Ru", 4.24, -10.27, 14.14], ["Ru", 10.94, -1.53, 7.61], ["Ru", 15.07, -10.24, 1.1], ["Ru", 5.42, -11.12, -5.47]]}, "run_times": ["relaxations with the learned potential PET-MAD, and not DFT, 4 runs (192 atoms): 36 to 47 s each on 4 vCPUs (AMD EPYC).", "PBEsol relaxation, in VASP, 4 runs (192 atoms): 1,174 to 4,996 s each on 32 vCPUs (AMD EPYC).", "r²SCAN single point with optical matrix elements, in VASP, 6 runs (192 atoms): 1,785 to 6,020 s each on 32 vCPUs (AMD EPYC, Intel Xeon).", "PBEsol single point with optical matrix elements, in VASP, 6 runs (192 atoms): 1,512 to 4,548 s each on 32 vCPUs (AMD EPYC).", "LDA single point with optical matrix elements, in VASP, 6 runs (192 atoms): 1,938 to 4,588 s each on 32 vCPUs (AMD EPYC, Intel Xeon)."]}